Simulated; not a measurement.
{"formula": "HgInPSe", "space_group": "R3m", "property": "band gap", "method": {"name": "HSE06, without phonons or spin–orbit coupling, but for the values that name the coupling", "program": "dft"}, "notes": ["The change that spin–orbit coupling makes to the gap is from HSE06 made self-consistent with it.", "In our tests on 16 gaps under 4 eV, HSE06 with the coupling was 0.2 eV narrower than measured on average, and it can be 1 eV narrower in an ionic crystal.", "The remaining notes are on the crystal's structure and ground state.", "The ground state's two gaps alone don't show whether spin–orbit coupling has inverted the bands."], "values": {"band_gap_eV": 0.64, "gap_type": "direct", "valence_top_at": "Γ", "conduction_bottom_at": "Γ", "least_direct_gap_eV": 0.64, "band_gap_with_spin_orbit_eV": 0.54, "least_direct_gap_with_spin_orbit_eV": 0.54}, "structure": {"cell": {"a": 4.214, "c": 21.061}, "sites": [["Hg", "3a", 0, 0, 0], ["In", "3a", 0, 0, 0.4867], ["P", "3a", 0, 0, 0.1171], ["Se", "3a", 0, 0, 0.6111]], "relaxed_in": "r²SCAN+rVV10", "starting_structure": "a calculated one, made by putting other elements into a structure from the Materials Project or the Crystallography Open Database and relaxing it with the learned potential PET-OMat"}, "ground_state": {"method": "r²SCAN+rVV10", "program": "dft", "energy_above_hull_meV_per_atom": 29, "band_gap_eV": 0.24, "band_gap_with_spin_orbit_eV": 0.16, "magnetic_order": "none"}, "notes_on_the_results": {"on_the_method": {"known_error": "In our tests on 27 semiconductors to which it gave under 1 eV, HSE06 missed the measured gap by 0.2 eV on average."}}, "run_times": {"this_property": ["HSE06 single point (4 atoms, 196 k-points): 17 s on 16 vCPUs (AMD EPYC).", "HSE06 single point with band energies (4 atoms, 196 k-points, bands at 3 k-points): 90 s on 16 vCPUs (AMD EPYC).", "HSE06+SOC single point with band energies, 2 runs (4 atoms, 196 k-points): 3.0 min (bands at 1 k-point) and 4.2 min (bands at 3 k-points) on 16 vCPUs.", "Together these used 2.4 vCPU-hours."]}}